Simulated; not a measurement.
{"formula": "Sr2PdH6", "space_group": "I4/mmm", "property": "relaxed structure and formation energy", "method": {"name": "r²SCAN", "program": "dft", "known_error": "On compounds other than oxides and halides in our tests, it missed measured formation enthalpies by 0.06 eV per atom and volumes by 1.6% on average. Its competing phases and elements may have used any of our builds. Put on one zero, their energies agreed within 0.13 meV per atom in nine of ten, but about one magnetic run in fifty ended in another state."}, "notes": ["A learned potential took the relaxation's first steps, and DFT finished it. No distortion of lower symmetry was looked for, except any that an order of spins or orbitals brings, so the crystal may be unstable against one.", "The hull is built from a list of measured and predicted phases of these elements, in the same method. Most of those were relaxed by a learned potential and then loosely by DFT, which in a few left the potential's cell as it was.", "In our tests the cohesive energies of 22 transition metals missed by 0.4 eV per atom on average, and a compound carries its elements' errors in proportion.", "The states at the Fermi level are averaged over about 0.1 eV.", "The formation energy leaves out zero-point energy, which matters with so much hydrogen.", "A label such as H1 counts that element's sites, in the structure's order.", "The formation energy is relative to fcc Sr (ferromagnetic in r²SCAN, unlike the real metal; the moments lower that metal by about 8 meV per Sr atom), fcc Pd (ferromagnetic in r²SCAN, unlike the real metal; the moments lower that metal by about 10 meV per Pd atom) and H₂ molecules."], "structure": {"cell": {"a": 3.831, "c": 14.209}, "sites": [["Sr", "4e", 0, 0, 0.353], ["Pd", "2a", 0, 0, 0], ["H", "4c", 0, 0.5, 0], ["H", "4d", 0, 0.5, 0.25], ["H", "4e", 0, 0, 0.1172]], "relaxed_in": "r²SCAN", "before_relaxation": {"source": "a calculated one, made by putting other elements into a structure from the Materials Project or the Crystallography Open Database and relaxing it with the learned potential PET-OMat", "space_group": "I4/mmm", "cell": {"a": 3.856, "c": 14.278}, "sites": [["Sr", "4e", 0, 0, 0.3524], ["Pd", "2a", 0, 0, 0], ["H", "4c", 0, 0.5, 0], ["H", "4d", 0, 0.5, 0.25], ["H", "4e", 0, 0, 0.1174]]}}, "values": {"formation_energy_eV_per_atom": -0.569, "energy_above_hull_meV_per_atom": 13, "cohesive_energy_eV_per_atom": 2.98, "band_gap_eV": 0.0, "states_at_fermi_level_per_eV_per_atom": 0.07, "unenhanced_sommerfeld_coefficient_mJ_per_K2_per_mol_of_atoms": 0.16, "density_g_per_cm3": 4.58, "volume_Å3_per_atom": 11.59, "magnetic_order": "none", "dimensions_of_bonding": 3, "is_polar": false, "nearest_neighbours_Å": {"Pd–H": 1.67, "Sr–H": 2.41}, "neighbours": {"Sr": "12 H (4 at 2.41, 4 at 2.74 and 4 at 2.83 Å) [SrH₁₂ cuboctahedron]", "Pd": "6 H (2 at 1.67 and 4 at 1.92 Å)", "H1": "2 Pd at 1.92 Å (180° apart) and 4 Sr at 2.83 Å", "H2": "4 Sr at 2.41 Å", "H3": "1 Pd at 1.67 Å and 4 Sr at 2.74 Å"}, "shortest_distances_of_other_pairs_Å": {"Sr–Pd": 3.42, "Sr–Sr": 3.83, "Pd–Pd": 3.83}, "lowest_mixture_of_other_formulas": [{"formula": "SrPdH3", "space_group": "Pm-3m", "share_of_atoms": 0.556, "formation_energy_eV_per_atom": -0.581, "structure_is_from": "the Materials Project"}, {"formula": "SrH2", "space_group": "Pnma", "share_of_atoms": 0.333, "formation_energy_eV_per_atom": -0.661, "structure_is_from": "the Materials Project"}, {"formula": "H2", "share_of_atoms": 0.111}], "energy_above_that_mixture_meV_per_atom": -26}, "notes_on_the_results": {"notes": ["Through its 12 H, Sr shares faces with 5 Sr and 4 Pd, edges with 4 Sr, and corners with 8 Sr. Through its 6 H, Pd shares faces with 8 Sr, and corners with 4 Pd (Pd–H–Pd 180°).", "The crystal lies 13 meV per atom above another structure of this formula, one built by analogy with a form of Sr₂PtH₆, in space group Cmce. That structure has a formation energy of −0.582 eV per atom and 11.9 Å³ per atom, and is listed with 18 atoms in its primitive cell. On its own mesh of k-points, that structure's gap is 1.2 eV in r²SCAN.", "The relaxed crystal is itself among the listed phases, one from Alexandria.", "No moments survive from a start with parallel spins."]}, "run_times": {"relaxation_and_ground_state": ["The learned potential PET-MAD, first guess at the structure, which DFT may not use (9 atoms): 16 s on 4 vCPUs (AMD EPYC).", "r²SCAN single point, 4 runs (9 atoms): from 5 s (400 k-points, light settings) to 15 s (400 k-points, spin-polarised, light settings) on 4 vCPUs, summing to 35 s.", "r²SCAN relaxation (9 atoms, 400 k-points, 4 steps): 9 s on 4 vCPUs (AMD EPYC).", "r²SCAN relaxation (9 atoms, 972 k-points, 5 steps): 9 s on 16 vCPUs (AMD EPYC).", "r²SCAN single point with band energies (9 atoms, 400 k-points, bands at 184 k-points): 12 s on 4 vCPUs (AMD EPYC).", "Together these used 7.2 vCPU-minutes."]}}